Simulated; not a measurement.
{"formula": "CaSnSiO5", "space_group": "C2/c", "property": "the elastic constants, and the bulk, shear and Young's moduli", "method": {"name": "small strains, starting from the crystal as relaxed in optB88-vdW", "program": "VASP 6.6.1", "run_in": "optB88-vdW", "as_run": ["VASP strained the relaxed crystal, in optB88-vdW."], "in_general": "The cell is strained slightly along each independent direction, its atoms are relaxed, and the elastic constants are read from the stresses, in the ground state's own method and magnetic order. The moduli are Hill's means for a dense polycrystal at 0 K. They say how a perfect crystal gives at first, and nothing of when it yields or breaks. Our DFT code, VASP or ABINIT gives the forces and stresses, and our own scripts fit the constants to them. Outside our DFT code they also relax the atoms, and they correct VASP's stress for its cutoff."}, "notes": ["VASP strained the relaxed crystal, in optB88-vdW."], "caution": "Some of these results are doubtful; see the notes after them.", "structure": {"cell": {"a": 6.715, "b": 8.973, "c": 7.185, "beta": 113.34}, "sites": [["Ca", "4e", 0, 0.3383, 0.25], ["Sn", "4a", 0, 0, 0], ["Si", "4e", 0, 0.6814, 0.25], ["O", "4e", 0, 0.0904, 0.25], ["O", "8f", 0.1126, 0.2132, 0.6293], ["O", "8f", 0.173, 0.4336, 0.9157]], "relaxed_in": "optB88-vdW", "starting_structure": "a measured one from the Crystallography Open Database"}, "values": {"bulk_modulus_in_GPa": null, "shear_modulus_in_GPa": null, "Young's_modulus_in_GPa": null}, "notes_on_the_results": {"notes": ["Stiffness: a strain of about 1% moves atoms by up to 0.21 Å, too far for the stresses to be taken as linear in it, so there are no reliable elastic constants. The crystal is very soft along that motion, or unstable. Atoms of the site Ca move furthest, one of them roughly along c, under the strain ε₅ = −1.5%, ε₆ = +1.5% (x along a and y in the plane of a and b).", "A linear fit to the stresses all the same gives, in GPa, C₁₁ = 179, C₁₂ = 70.0, C₁₃ = 59.8, C₂₂ = 296, C₂₃ = 88.8, C₃₃ = 197, C₄₄ = 31.4, C₅₅ = 77.4, C₆₆ = 9.7, C₁₅ = 36.7, C₂₅ = 4.0, C₃₅ = −13.7, C₄₆ = 43.5 (atoms relaxed under strains of about 1%, x along a and y in the plane of a and b). By those the crystal would be mechanically unstable. These numbers may be far off, and don't count as results."]}, "run_times": {"this_calculation": ["The learned potential PET-OMat, finite-difference Hessian to precondition DFT's relaxation, 8 runs (16 atoms): 9 to 11 s each on 4 vCPUs (AMD EPYC), summing to 79 s.", "VASP, optB88-vdW relaxation in a fixed cell for the elastic constants, 8 runs (16 atoms, 100 k-points): from 2.8 min (3 steps) to 17 min (10 steps) on 32 vCPUs, summing to 66 min.", "Together these used 35 vCPU-hours."]}}